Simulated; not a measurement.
{"formula": "Gd(OH)2Br", "space_group": "P2_1/m", "property": "refractive index and optical absorption", "method": {"name": "r²SCAN+rVV10 by independent particles, moved to HSE06's gap, without excitons, local fields, phonons or spin–orbit coupling", "program": "dft", "known_error": "We have no test on magnets, and in our tests on 54 other crystals with direct gaps over 1.2 eV, it missed the refractive index measured below the gap by 3% on average."}, "notes": ["In a magnet one shift for all transitions is crude, and those within an ion's own shell, which colour many such crystals, are missing. r²SCAN+rVV10 misplaces the f levels of Gd, so the transitions from or to them are unreliable.", "The remaining notes are on the crystal's structure and ground state.", "The gap in r²SCAN+rVV10 is typically 20 to 30% too narrow, by our tests.", "r²SCAN+rVV10 can choose the wrong magnetic order, or give one to a crystal that really has none."], "caution": "The crystal's structure or ground state is in some doubt; see the notes after the results.", "values": {"refractive_index_at_long_wavelengths": 1.89, "electronic_permittivity": 3.58, "refractive_index_at_589_nm": 1.92, "refractive_index_at_589_nm_by_polarisation": {"perpendicular to the bc plane": 1.89, "along b": 1.93, "along c": 1.95}, "birefringence_at_long_wavelengths": 0.06, "birefringence_at_589_nm": 0.063, "abbe_number": 46, "onset_of_direct_absorption_at_1_per_μm_eV": 5.44, "onset_above_band_gap_eV": 0.14, "onset_of_direct_absorption_at_10_per_μm_eV": 6.52, "direct_absorption_at_589_nm_per_μm": 0, "efficiency_of_an_ideal_solar_cell_0.5_μm_thick_by_direct_absorption_percent": 0.0}, "structure": {"cell": {"a": 6.173, "b": 3.788, "c": 6.941, "beta": 110.57}, "sites": [["Gd", "2e", 0.2001, 0.25, 0.3816], ["O", "2e", 0.0627, 0.25, 0.6576], ["O", "2e", 0.6039, 0.25, 0.4218], ["H", "2e", 0.1776, 0.25, 0.7951], ["H", "2e", 0.6162, 0.25, 0.2866], ["Br", "2e", 0.7314, 0.25, 0.9375]], "relaxed_in": "r²SCAN+rVV10", "starting_structure": "a calculated one, made by putting other elements into a structure from the Materials Project or the Crystallography Open Database and relaxing it with the learned potential PET-OMat"}, "ground_state": {"method": "r²SCAN+rVV10", "program": "dft", "energy_above_hull_meV_per_atom": 0, "magnetic_order": "antiferromagnetic"}, "notes_on_the_results": {"notes": ["Every transition is moved up by 1.42 eV, which makes the least direct gap 5.30 eV, as in HSE06. That is also its band gap.", "The transition across r²SCAN+rVV10's least direct gap is weak: its Kane energy 2|p|²/m is 0.02 eV, as a mean over polarisations. That is summed over the 4 transitions within about 0.03 eV of the lowest. The first transition at that point whose mean Kane energy is 1 eV or more lies 1.39 eV higher.", "Some polarisation reaches 1 per μm at 5.41 eV, and at 5.51 eV all of them do, a spread of 0.10 eV. The first polarisation lies at 28° from c and the last at 50° from a, 89° apart.", "Up to 12 eV, the mean ε₂, smoothed by 0.1 eV, has a peak of 6.2 at 8.7 eV.", "The onsets share the error of HSE06's gap. In our tests on crystals other than halides to which it gave 4 to 6 eV, HSE06 missed 14 measured band gaps by 0.4 eV on average, nearly always too narrow, and 28 edges of absorption by as much, either way.", "The remaining notes are on the crystal's structure and ground state.", "The crystal's strongest bonds, judged by their lengths, formed layers before its relaxation, and now form a three-dimensional network."]}, "run_times": {"this_property": ["HSE06 single point with band energies (24 atoms, 24 k-points, bands at 7 k-points, spin-polarised): 64 s on 16 vCPUs (Intel Xeon).", "r²SCAN+rVV10 single point with independent-particle optics (24 atoms, 135 k-points, 194 bands, k·p interpolation between the k-points, spin-polarised): 70 s on 16 vCPUs (AMD EPYC).", "r²SCAN+rVV10 single point with independent-particle optics (24 atoms, 135 k-points, 1 k-point for the optics, 88 empty bands, spin-polarised): 2.4 min on 16 vCPUs (Intel Xeon).", "Together these used 74 vCPU-minutes."]}}